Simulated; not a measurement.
{"formula": "YbPo", "space_group": "Fm-3m", "property": "Seebeck coefficient against doping and temperature", "of": {"carriers": "electrons"}, "method": {"name": "Boltzmann equation at a constant relaxation time, on r²SCAN's bands with spin–orbit coupling and without rVV10", "program": "The DFT code and BoltzTraP2 26.3.1", "known_error": "In our tests on six undoped semimetals at 300 K, it had the wrong sign in four, and missed the measured coefficients by 9 to 177 μV/K. In later tests with the DFT code on ScAs and WSi₂, whose bands overlap by over 1 eV, it had the right signs, and missed their small coefficients by up to 7 μV/K. Our only test on a doped crystal whose bands overlap by over 0.1 eV in r²SCAN was Cu₃SbSe₄, which is really a semiconductor, and there it missed measured coefficients by up to 340 μV/K."}, "notes": ["BoltzTraP2 interpolated the bands from 172 k-points that symmetry leaves distinct, and misses further points near the edges by about 1 meV.", "Each mass is that of one parabolic band with as many electrons and the same conductivity or Seebeck coefficient. Those are of the electrons alone, and count the undoped crystal's own among them.", "While one sign of carrier conducts, the coefficient depends on how the relaxation time changes with energy, and not on its length. The second set of values has scattering in proportion to the density of states, which in doped crystals missed measurements by more, nearly always falling short, and sometimes had the wrong sign. Among undoped semimetals it had the measured sign in CoSi, NbP, NbAs, TaAs and ScAs, but on r²SCAN's bands not in Fe₂VAl.", "Doping only moves the Fermi level in the static crystal's bands, which is crude at 10²¹ per cm³. Phonon drag and polarons are left out, and whether the crystal can be so doped or so heated isn't calculated.", "The remaining notes are on the crystal's structure and ground state.", "Nearly all the compounds of Po from which the hull is built are copies of like elements' compounds, so a missing competing phase is likelier than usual.", "r²SCAN binds trivalent Yb too weakly, by about 0.6 eV for each Yb atom beyond its usual error, and divalent YbCl₂ by 0.4, in our tests against measurement. It also puts Yb's filled 4f levels too high, which narrows the gap of a compound of divalent Yb or closes it."], "caution": "Some of these results are doubtful; see the notes after them.", "values": {"net_doping_per_cm3": [1e+18, 1e+19, 1e+20, 1e+21], "seebeck_coefficient_microvolt_per_K": {"300 K": [-72, -72, -71, -42], "600 K": [-76, -76, -75, -61], "900 K": [-78, -78, -77, -69]}, "seebeck_coefficient_with_scattering_by_density_of_states_microvolt_per_K": {"300 K": [-115, -114, -110, -43], "600 K": [-76, -76, -74, -53], "900 K": [-64, -63, -62, -51]}, "conductivity_over_relaxation_time_1e18_per_ohm_m_s": {"300 K": [30, 30, 31, 62], "600 K": [63, 63, 65, 83], "900 K": [95, 95, 97, 110]}, "undoped_seebeck_coefficient_microvolt_per_K": {"300 K": -72, "600 K": -76, "900 K": -78}, "undoped_seebeck_coefficient_with_scattering_by_density_of_states_microvolt_per_K": {"300 K": -115, "600 K": -76, "900 K": -64}, "undoped_conductivity_over_relaxation_time_1e18_per_ohm_m_s": {"300 K": 30, "600 K": 63, "900 K": 95}, "undoped_carriers_of_each_sign_per_cm3": {"300 K": 5.4e+20, "600 K": 1e+21, "900 K": 1.6e+21}, "fermi_level_above_the_conduction_band_bottom_eV": {"300 K": [0.08, 0.08, 0.08, 0.17], "600 K": [0.17, 0.17, 0.18, 0.23], "900 K": [0.26, 0.26, 0.26, 0.31]}, "conductivity_mass_in_electron_masses": {"300 K": [0.54, 0.54, 0.53, 0.47], "600 K": [0.47, 0.47, 0.47, 0.46], "900 K": [0.46, 0.46, 0.46, 0.46]}, "seebeck_mass_in_electron_masses": {"300 K": [2.1, 2.1, 2.0, 1.5], "600 K": [1.4, 1.4, 1.4, 1.3], "900 K": [1.3, 1.3, 1.2, 1.2]}, "highest_power_factor_over_relaxation_time_1e10_W_per_m_K2_s": {"300 K": 16, "600 K": 37, "900 K": 58}, "doping_at_that_power_factor_per_cm3": {"300 K": 6e+18, "600 K": 1e+17, "900 K": 1e+17}, "seebeck_coefficient_at_that_power_factor_microvolt_per_K": {"300 K": -72, "600 K": -76, "900 K": -78}, "overlap_of_these_bands_eV": 0.13}, "structure": {"cell": {"a": 6.407}, "sites": [["Yb", "4a", 0, 0, 0], ["Po", "4b", 0.5, 0.5, 0.5]], "relaxed_in": "r²SCAN+rVV10", "starting_structure": "a measured one from the Crystallography Open Database"}, "ground_state": {"method": "r²SCAN+rVV10", "program": "dft", "energy_above_hull_meV_per_atom": 0, "magnetic_order": "none"}, "notes_on_the_results": {"notes": ["The undoped crystal's own electrons and holes change the coefficient by 10 μV/K or more up to 10²⁰ per cm³ at 300 K, up to 10²¹ at 600 K and up to 10²¹ at 900 K, and the second set's often at heavier doping and lower temperature too. Those values hang on the overlap, and on giving electrons and holes the same relaxation time. r²SCAN can close a real gap. HSE06 gives these bands a gap of 0.45 eV.", "The bands have an overlap of 0.13 eV, against an overlap of 0.17 eV without spin–orbit coupling. A narrow gap or an overlap can change much with the method, and these results with it. r²SCAN puts empty f bands too low and filled ones too high, so these results would be unreliable if the narrow f bands of Yb lay near a band edge, which this calculation doesn't tell.", "Within 0.3 eV of their bottom, the conduction bands have minima at X (3 valleys). Valleys with a barrier of under 15 meV between them count as one.", "If the real crystal has a gap, even HSE06 may leave it too narrow or closed, since the structure was relaxed without one, which can move the bonds that set it.", "The undoped values hang on the overlap, and the coefficient above all on the assumption that electrons and holes have the same relaxation time.", "The highest power factor is sought among the dopings of 10¹⁷ to 10²¹ per cm³ that give the coefficient the carriers' own sign, and leave the Fermi level within 0.5 eV of the overlap. At 600 and 900 K it is still rising at one of those limits. At 300, 600 and 900 K its coefficient is under 100 μV/K in size, so the carriers' own conduction of heat would leave a poor thermoelectric.", "The remaining notes are on the crystal's structure and ground state.", "Its volume ends 6% smaller than in the measured structure from which it began, which is beyond the usual error.", "Spin–orbit coupling takes the ground state's density of states at the Fermi level from 0.28 to 4.67 per eV per atom. So large a change may come from a sharp peak, and is then unreliable."]}, "run_times": {"this_property": ["r²SCAN single point, 2 runs (2 atoms): 7 s (5×5×5 k-mesh) and 18 s (15×15×15 k-mesh) on 4 vCPUs (Intel Xeon).", "r²SCAN single point with band energies, 3 runs (2 atoms, 9×9×9 k-mesh): from 8 s (bands at 11 k-points) to 13 s (bands at 376 k-points) on 4 vCPUs (Intel Xeon), summing to 30 s.", "r²SCAN+SOC single point with band energies, 4 runs (2 atoms, 9×9×9 k-mesh): from 24 s (bands at 29 k-points) to 62 s (bands at 89 k-points) on 4 vCPUs (Intel Xeon), summing to 2.7 min.", "BoltzTraP2, band interpolation and Boltzmann transport (2 atoms, 8 bands, 172 irreducible k-points): 15 s on 4 vCPUs (AMD EPYC).", "BoltzTraP2, band interpolation and search for valleys (2 atoms, 8 bands, 172 irreducible k-points): 11 s on 4 vCPUs (AMD EPYC).", "Together these used 16 vCPU-minutes."]}}